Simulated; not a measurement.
{"formula": "PbVO3Cl", "space_group": "Pnma", "property": "the band gap in LAK, TASK, mTASK or HLE17, semilocal stand-ins for a hybrid", "method": {"name": "a meta-GGA made for gaps, starting from the crystal as relaxed in r²SCAN+rVV10", "program": "VASP 6.6.1", "settings": {"functional": "HLE17"}, "run_in": "HLE17", "in_general": "Each meta-GGA is self-consistent on the ground state's structure and magnetic order, without spin–orbit coupling. Against measured gaps, our mean signed errors for s–p semiconductors and for insulators over 4.5 eV were: TASK +0.1 and −0.5 eV, mTASK +0.4 and +0.5, LAK −0.2 and −2.4, HLE17 −0.3 and −1.7, and r²SCAN −0.6 and −2.5. All were low for oxides with empty d shells, and TASK averaged −0.7 in oxides and fluorides. VASP gives the levels, and our own scripts find the band edges. Any check in GPAW calls Libxc through a wrapper of our own for LAK and HLE17, and makes some of its PAW files afresh.", "caveats": ["HLE17's authors scaled its exchange and correlation empirically, partly to match semiconductors' measured band gaps, and this crystal may have been among those used."]}, "structure": {"cell": {"a": 10.026, "b": 5.247, "c": 7.093}, "sites": [["Pb", "4c", 0.1743, 0.25, 0.1051], ["V", "4c", 0.0287, 0.25, 0.5684], ["O", "4c", 0.1404, 0.25, 0.7313], ["O", "8d", 0.0894, 0.0061, 0.3875], ["Cl", "4c", 0.3951, 0.25, 0.4461]], "relaxed_in": "r²SCAN+rVV10", "starting_structure": "a measured one from the Crystallography Open Database"}, "values": {"band_gap_in_HLE17_in_eV": 2.01, "excess_of_the_least_direct_gap_over_the_band_gap_in_HLE17_in_eV": 0.08}, "notes_on_the_results": {"notes": ["Band gap in HLE17, by VASP, on the structure that r²SCAN+rVV10 gave: 2.01 eV, indirect, from Γ to the zone-boundary point k = (0, 0, 0.5). The least direct gap is 2.09 eV, at Γ. Here k is in the reciprocal axes of the conventional cell.", "Band gap in r²SCAN+rVV10 itself, by our DFT code in the ground state: 2.29 eV, indirect, from a point near k = (0.13, 0, 0) to the zone-boundary point k = (0.5, 0, 0.5)."]}, "run_times": {"this_calculation": ["VASP, HLE17 ground state and band-edge search (24 atoms, 36 k-points): 46 min on 16 vCPUs (AMD EPYC)."]}}